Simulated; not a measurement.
{"step": "Ta(NH2)F3* + H* → Ta(NH2)F2* + HF*", "face": "ε-TaN(10-11)", "about": "Part of a network of reactions for the thermal atomic layer deposition of TaN on itself. The slab was cut from the crystal at rev-vdW-DF2's lattice (a = 5.210, c = 2.913 Å), and is 9.2 Å thick, with its lowest 58% of atoms held and N outermost. In rev-vdW-DF2 it had the lowest surface energy of 12 endings with the film's own formula, of 4 low-index faces that aren't polar, each in its smallest cell. In rev-vdW-DF2's tests of this slab with Cl, CO and an adatom, a finer k-mesh than the energies' moved an energy of adsorption by up to 0.02 eV (0.7%), a wider cell (where the site was the same) by 0.006 eV (0.3%), and more held layers by 0.03 eV (1.1%), where the percentages are of those energies' mean size. Vibrations are taken on a rigid slab, so by the reduced mass the stretch of a bond to one of its N, other than H's, can be a quarter or more too low. The film is taken to be this form of the crystal, though it may grow in another, or be amorphous.", "method": "Plane-wave PAW DFT in our DFT code. rev-vdW-DF2 made the structures and vibrations, from starts that learned potentials proposed, and r²SCAN+rVV10, optB88-vdW and RPBE are single points on those structures. optB88-vdW is close kin to rev-vdW-DF2, so their agreement shows little, and RPBE has no dispersion, so it binds large fragments too weakly. A star marks what is adsorbed. Each fragment is alone in its cell on a clean face, where a film that grows is crowded and rough. Energies are electronic, with no zero-point energy unless they say so. The slab is Ta48N48, with its lowest 56 atoms held, in a cell of 1.12 nm² by 25 Å, with a dipole correction. Its k-mesh is 2×2 shifted for structures and 3×3 shifted for energies, which are extrapolated from a Gaussian smearing of 0.2 eV. Each energy had a search for lower electronic states. rev-vdW-DF2's also tested for a magnet, and the other methods have spin only where it found one. Wavenumbers are with the slab held still, so by the reduced mass the stretch of a bond to one of its atoms is too low, by up to about half where that atom is much the lighter. Reactants and products are each at their lowest found, and apart, from runs that aren't among those timed here. Atoms count as bonded within 1.22 times the sum of their covalent radii plus 0.1 Å, and hollows of different stacking aren't told apart.", "search": "The learned potential PET-MAD began 36 scans and 80 guesses with the bonds half made, and refined the lowest, which it also tried at 24 other places. Another learned potential climbed from 32 copies of the lowest tops. DFT tried 2 of the lowest paths, and a lower one may exist. Moves between sites and conformers are taken to be faster than the step. One calculator jumped between all these structures, which is the likely cause of any warning on its trajectory's energy.", "known_errors": ["Against 15 barriers of small molecules on Ru, Rh, Ir and NiAl, derived from measurements (three are those of functionals that match molecular beams, one of them RPBE), the mean absolute error was 0.41 eV (46% of the mean size) in rev-vdW-DF2, 0.50 (55%) in r²SCAN+rVV10, 0.35 (39%) in optB88-vdW and 0.16 (18%) in RPBE. On average rev-vdW-DF2 put the 7 from the gas 0.56 eV (77%) too low, the 5 splittings on the surface 0.29 eV (31%) too low and the 3 recombinations 0.28 eV (22%) too high. In rev-vdW-DF2, 29 differences between them of over 0.2 eV (0.87 on average) were 58% off, and 86% had the right sign. So rev-vdW-DF2 missed our pass mark (0.2 eV and 25%, with differences under 50% off and 85% right in sign). RPBE met it. Trends between faces are barely tested. No measured case had a halogen, a precursor or a large ligand, or was on Mo or a silicide.", "In all 26 whole reactions that were checked against tabulated enthalpies (of metal halides, carbonyls and RuO₄), all four methods put the way from the gaseous precursor to the film too far uphill, by a mean 1.6 to 1.9 eV a molecule (47% to 57% of the mean size). Their spread doesn't show this error, and how it's shared among the steps is unknown.", "A random 162 steps were searched again on PET-MAD alone, about three times as hard and from another seed. In rev-vdW-DF2 its top was over 0.1 eV lower (about 14% of a typical barrier) in 24, and that much higher in 11. Only 10 of the lower ones were converged saddles that lead to the products, and those were at most 0.5 eV lower.", "As a test of the program alone, VASP made r²SCAN+rVV10 single points on the same structures for 1099 steps of smaller fragments without spin. Its barriers differed from our DFT code's by a mean 0.004 eV (0.6% of their mean size), and by at most 0.03."], "outcome": "The top is a saddle that was converged on DFT's forces, with a negative curvature along its mode. DFT relaxations from its two sides gave the structures before and after it. Those could stop at 0.05 eV/Å, so either may be a shelf and no true minimum.", "top_above_the_reactants_eV": {"rev-vdW-DF2": 2.69, "r²SCAN+rVV10": 2.99, "optB88-vdW": 2.75, "RPBE": 2.43, "range": "0.56 eV, 21% of their mean size (0.30 eV without RPBE)"}, "rates": {"about": "By transition-state theory, at kT/h over the highest in free energy of the top and the two sides, with no tunnelling, diffusion or count of equivalent paths. Where two fragments meet, a constant is per site, and is to be multiplied by both coverages. The adsorbate's atoms vibrate harmonically on a rigid slab, with imaginary modes and those under 50 cm⁻¹ raised to that, which understates the entropy of what is loosely bound.", "°C": [200, 300, 400], "forward": {"rev-vdW-DF2_zero_point_change_to_the_top_eV": 0.03, "rev-vdW-DF2_prefactor_over_the_top_at_300_°C_per_s": "1.8e+13", "log10_rate_constant_per_s": {"rev-vdW-DF2": [-15.8, -10.7, -7.1], "r²SCAN+rVV10": [-19.0, -13.3, -9.3], "optB88-vdW": [-16.4, -11.2, -7.5], "RPBE": [-13.0, -8.4, -5.1], "range": [6.0, 4.9, 4.2], "range_without_RPBE": [3.2, 2.6, 2.2]}}}, "in_rev-vdW-DF2": {"apart": {"Ta(NH2)F3*": "Ta to 1 N and 4 Ta; F to 1 Ta (×2); N to 1 Ta", "H*": "H to 2 Ta", "Ta(NH2)F2*": "Ta to 2 N and 4 Ta; F to 1 Ta; N to 1 Ta"}, "along_the_path": {"before": {"eV_against_the_top_on_the_structures_mesh": -1.71, "parting_Ta1–F2_Å": 2.06, "forming_F2–H8_Å": 2.36, "bonded": "Ta to 1 N and 4 Ta; F to 1 Ta (×2); N to 1 Ta; H to 1 N"}, "top": {"eV_against_the_top_on_the_structures_mesh": 0.0, "parting_Ta1–F2_Å": 3.21, "forming_F2–H8_Å": 0.99, "bonded": "Ta to 1 N and 4 Ta; F to 1 Ta; N to 1 Ta"}, "after": {"eV_against_the_top_on_the_structures_mesh": -0.04, "parting_Ta1–F2_Å": 4.08, "forming_F2–H8_Å": 0.99, "bonded": "Ta to 1 N and 4 Ta; F to 1 Ta; N to 1 Ta"}}, "at_the_top": {"bonds_to_the_slab_Å": {"Ta1–N(s)": [2.19], "Ta1–Ta(s)": [2.74, 3.02, 3.18, 3.29], "F4–Ta(s)": [2.19], "N5–Ta(s)": [2.17]}, "own_bonds_Å": {"Ta1–F3": 1.91, "Ta1–F4": 2.03, "Ta1–N5": 2.17, "N5–H6": 1.03, "N5–H7": 1.03, "F2–H8": 0.99}, "bader_charge_e": -0.31, "bader_charges_e": {"Ta1": 1.7, "F2": -0.76, "F3": -0.67, "F4": -0.72, "N5": -1.31, "H6": 0.38, "H7": 0.41, "H8": 0.67}, "work_function_eV": {"clean": 4.28, "with_it": 4.46}, "d_band_centre_of_the_bonded_atoms_when_clean_eV": 0.9, "largest_move_of_a_slab_atom_Å": 0.18, "wavenumbers_cm-1": "38i 64 79 95 123 152 168 178 198 269 288 400 466 479 580 646 743 842 850 866 1482 2707 3288 3375", "structure_Å": "Ta1 0.00 0.00 1.28; F2 -2.91 0.75 2.39; F3 1.55 0.48 2.29; F4 -0.92 -1.79 1.54; N5 -0.48 2.09 1.65; H6 0.19 2.57 2.26; H7 -1.41 2.10 2.08; H8 -3.41 0.94 1.55; Ta(s) 0.92 0.15 -1.30; Ta(s) -2.49 0.13 -0.87; Ta(s) -0.36 2.66 -0.44; Ta(s) -0.41 -2.41 -0.50; N(s) 1.28 -1.37 0.15"}}, "notes": ["HF* has no energy, as it relaxed to F* + H*."], "doubts": ["Some of these results are doubtful; see the notes after them."], "notes_on_the_results": {"doubts": ["No minimum was found for HF on this face, so the barrier leaves out the products. With HF as a gas they lie 2.80 eV above the reactants in rev-vdW-DF2, and 0.10 eV above this top, so freeing it takes at least that much more."]}, "run_times": ["a search for a fragment's poses with the learned potential PET-MAD (103 atoms): 892 s on 16 vCPUs (AMD EPYC).", "a search for a step's saddles with the learned potential PET-MAD (104 atoms): 3,617 s on 16 vCPUs (AMD EPYC).", "rev-vdW-DF2 search for a saddle and its ends in our DFT code, with the learned potential PET-MAD choosing the steps (104 atoms): 980 s on 16 vCPUs (AMD EPYC).", "rev-vdW-DF2 relaxation of a slab in our DFT code (96 atoms): 72 s on 16 vCPUs (AMD EPYC).", "rev-vdW-DF2 single point on a slab in our DFT code, with a search for lower electronic states, 3 runs (96 to 104 atoms): 51 to 1,028 s each on 16 vCPUs (AMD EPYC, Intel Xeon).", "r²SCAN+rVV10 single point on a slab in our DFT code, with a search for lower electronic states, 2 runs (96 to 104 atoms): 514 to 1,142 s each on 16 vCPUs (Intel Xeon).", "optB88-vdW single point on a slab in our DFT code, with a search for lower electronic states, 2 runs (96 to 104 atoms): 78 to 140 s each on 16 vCPUs (AMD EPYC).", "RPBE single point on a slab in our DFT code, with a search for lower electronic states, 2 runs (96 to 104 atoms): 120 to 153 s each on 16 vCPUs (AMD EPYC, Intel Xeon).", "searches for saddles and their ends with a learned potential, and not DFT (104 atoms): 39 s on one shared H100.", "rev-vdW-DF2 force constants of an adsorbate by finite differences in our DFT code, 2 runs (104 atoms): 582 to 1,144 s each on 16 vCPUs (AMD EPYC, Intel Xeon)."]}